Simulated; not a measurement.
{"formula": "Gd2WO6", "space_group": "P2_12_12_1", "property": "barrier to an ion's migration", "of": {"ion": "Gd", "charge": 3, "mechanism": "interstitial", "path": "the easiest"}, "method": {"name": "HSE06 in a supercell, on paths from nudged elastic bands in the learned potential PET-OMat", "program": "The DFT code, with UPET 0.3.1 and ASE 3.30 for the paths", "known_error": "In our tests on 21 barriers of charged defects in insulators, nearly all of them vacancies, HSE06 missed the measured one by 0.16 eV on average and was too low in 17, where r²SCAN missed by 0.13 eV; none of those had a charge of over 2, for which supercells err more; none of those tests was on a magnet."}, "notes": ["The barrier is the least energy, above the lowest form of one isolated interstitial, at which the hops that were found join into an endless path. The energy to make the interstitial, its binding to other defects, and zero-point motion are left out.", "The potential's own figures and the hops' lengths come from structures that the learned potential PET-OMat relaxed and DFT didn't. The potential was trained on PBE, and has no notion of charge.", "HSE06 samples the supercell's whole zone with one special k-point.", "The search follows a limited number of forms and hops, and can miss a lower path.", "Fixed settings of the search for hops, unless a run says otherwise: BFGS relaxes the defect's forms to 0.015 eV/Å or for 150 steps, whichever comes first. Each hop is first relaxed halfway along, in up to 5 of the roomiest ways past the atoms in between. Only hops that may bear on a barrier, and a few more, get a band, by one of those ways. Another way gets one only if its middle lies below that band's top, so a lower way can be missed. A band starts with 5 to 9 images between its ends, and has springs of 1 eV/Å² and the improved tangent. FIRE moves it to 0.3 eV/Å or for 25 steps, and then, with its top image climbing and looser limits for the others, to 0.04 eV/Å or for 80 steps. A band that passes a resting place is split there. A top image that hasn't settled is then moved on its own, by BFGS. A hop is given up if its ends relax to other places, if over 0.12 eV/Å is left on its top image, or if an atom jumps over 2.2 Å between images. In a larger cell BFGS relaxes each form and saddle to 0.01 eV/Å or for 110 steps, with a saddle kept from moving along its unstable mode, or along its band if none is found. It counts as lost there if its fastest atom's distance to one of its 4 nearest neighbours changes by over 0.3 Å. Any band still running 120 minutes into the search is stopped, and so is any relaxation at 180 minutes.", "Fixed settings of the denser bands in PET-OMat: up to 12 hops that still have no saddle, and may decide the easiest path or the barrier that was asked for, get such bands from two starts, and keep the lower. Those have 7 to 35 images between their ends, whatever number the run has set, and springs of 5 eV/Å². FIRE moves them whole for up to 250 steps, and only then do their top images climb, by BFGS. They are given up 220 minutes into the search, and in this potential the search's other two limits on time are 180 minutes longer than usual.", "Fixed settings of DFT's correction of a hop: it takes up to 10 quasi-Newton steps, which start from the potential's force constants and move no atom over 0.2 Å. They end once the next is predicted to change the energy by under 0.02 eV, or 0.06 after the last that is allowed, and that change is added. A saddle whose first forces reach 0.15 eV/Å (rms) is also tested by a step off it, if any step is left. HSE06 takes its own such steps after the semilocal functional's, from that one's geometry and force constants wherever it has settled the cell.", "The values leave out spin–orbit coupling.", "The remaining notes are on the crystal's structure and ground state.", "A real form can lie above another if it is made at high pressure or temperature. DFT can also misrank two forms, as r²SCAN puts rutile above anatase, and hcp Co above bcc.", "In a wide-gap oxide of Ti, V, Nb, Ta, Mo or W, the gap in r²SCAN is typically 0 to 15% below the measured edge of absorption, by our tests.", "r²SCAN can choose the wrong magnetic order, or give one to a crystal that really has none."], "caution": "Some of these results are doubtful; see the notes after them.", "structure": {"cell": {"a": 5.286, "b": 9.15, "c": 10.015}, "sites": [["Gd", "4a", 0.0218, 0.1037, 0.4648], ["Gd", "4a", 0.0342, 0.2194, 0.8711], ["W", "4a", 0.0405, 0.4954, 0.3482], ["O", "4a", 0.077, 0.8464, 0.0288], ["O", "4a", 0.1731, 0.9519, 0.2924], ["O", "4a", 0.1872, 0.6364, 0.8201], ["O", "4a", 0.1897, 0.6383, 0.2379], ["O", "4a", 0.226, 0.112, 0.0668], ["O", "4a", 0.2495, 0.5897, 0.492]], "relaxed_in": "r²SCAN", "starting_structure": "a calculated one from the Materials Project"}, "values": {"barrier_eV": 0.52, "path_crosses_the_crystal": "along b", "hops_calculated_in_DFT": [{"between": "two like interstitial sites", "atoms_move_by_Å": [2.93, 2.57], "saddle_above_the_lowest_form_eV": 0.52}], "neighbours_of_the_ion_that_moves_farthest": {"at_the_limiting_saddle": "6 O at 2.19 to 2.39 Å, 2 more O at 2.82 to 3.26 Å and 3 W at 3.27 to 3.33 Å", "nearest_other_atom_there": "Gd at 3.18 Å", "nearest_O_there_had_they_not_moved": "1.89 to 2.98 Å"}, "by_the_learned_potential_alone": {"barrier_without_size_correction_eV": 0.73, "energies_along_the_limiting_hop_without_size_correction_eV": [0.04, 0.28, 0.73, 0.54, 0.41, 0.58, 0.64, 0.47, 0.11], "limiting_hop_bows_by_Å": 0.4}}, "ground_state": {"method": "r²SCAN", "program": "dft", "energy_above_hull_meV_per_atom": 8, "magnetic_order": "antiferromagnetic", "kind_of_order_is_decided_in_this_method": false}, "notes_on_the_results": {"notes": ["The supercell has 72 atoms and repeats every 10.6 Å, with the crystal's lattice held. The interstitial is made by adding Gd³⁺, against a uniform background charge, so no polaron goes with it. A real interstitial may take a lower charge than that. The lattice is r²SCAN's, and HSE06's own could give another barrier. The potential has no notion of charge, so its own energies may be those of another charge.", "As the potential relaxes it in this supercell, without DFT, the interstitial is at (0.47, 0.10, 0.32), with 7 O at 2.17 to 2.47 Å and 4 Gd at 3.00 to 3.44 Å.", "The barrier isn't corrected for the strain between the defect and its periodic copies, which is often worth 0.1 eV. The potential's correction, from a cell of 288 atoms (17.2 Å), wasn't applied, since the potential misses HSE06's energy for a form or saddle here by over 0.2 eV. With the larger cell's energies, the potential's own barrier would go from 0.73 to 0.67 eV. No elastic band was run there, and its forms and saddles were only relaxed again, so one of them may have turned into another. By a sum over point charges, the charge's interaction with its copies makes the barrier too high by about 1.3 eV divided by the static permittivity, which wasn't calculated.", "In the potential, and before any correction for the cell's size, the limiting hop has a resting place on the way, 0.32 eV below the saddle.", "For comparison, r²SCAN by the DFT code puts the limiting saddle 0.54 eV above the same form of the interstitial, in the same supercell, where HSE06 has 0.52.", "The supercell's net moment is 7.0 μB with the interstitial at rest, and 7.0 at the saddle, where the moving Gd has 6.8. Each was started from one pattern of spins, and other states of the spins or orbitals, which weren't searched, could shift the barrier. Hops that differ only in the spins of their two sites count as one, so another of them may be lower.", "On the interstitial as r²SCAN had relaxed it, HSE06 found forces of 0.27 eV/Å (rms), and took 1 step, which moved atoms by up to 0.04 Å. On the saddle as r²SCAN had relaxed it, HSE06 found forces of 0.27 eV/Å (rms), and took 1 step, which moved atoms by up to 0.05 Å.", "Of 17 candidate hops, the potential has a finished band for 13. The search dropped 1 of the 17 beforehand, for lying over about 5 eV halfway or for sliding to another resting place. With no correction for the cell's size, it has the limiting hop's top at 0.73 eV. The lowest hops that this calculation left to the potential are one of 5.81 Å, with its top at 2.04 eV by a path that bows 2.8 Å; one in which 2 atoms move together, by 3.24 and 2.79 Å, at 2.88 eV; one of 6.06 Å, at 2.89 eV. Those with no finished band include one in which 2 atoms move, by 5.35 and 2.57 Å, whose roughly relaxed middle lies at 1.96 eV.", "The limiting hop has another hump, at 0.64 eV in the potential, which DFT didn't calculate, so the barrier may be higher.", "For such a defect a potential can be much farther from DFT than for a simple ion in a salt. To the potential this lattice is squeezed, with a mean pressure of 4.8 GPa, which can shift its own values. PET-OMat learned the oxides and fluorides of W with a Hubbard U. PET-OMat takes no spins as input, and learned mostly from parallel ones.", "In the supercell the potential has 0.73 eV for the saddle that limits its own easiest path, and on the same structures, with no atom moved, a second potential, MACE-MPA-0, has 0.72 eV.", "The remaining notes are on the crystal's structure and ground state.", "The crystal lies 8 meV per atom above another structure of this formula, one built by analogy with a form of Sm₂WO₆, in space group P2/c.", "The magnetic order is undecided, since the lowest states are too close to rank with confidence."]}, "run_times": {"this_property": ["PBEsol+U single point (36 atoms, 8 k-points, spin-polarised): 25 s on 4 vCPUs (AMD EPYC).", "HSE06 single point, 7 runs (spin-polarised): from 67 s (36 atoms, 4 k-points) to 2.1 min (73 atoms, 1 k-point, charged cell) on 16 vCPUs (AMD EPYC), summing to 12 min.", "r²SCAN single point, 6 runs (spin-polarised): from 24 s (36 atoms, 4 k-points) to 52 s (73 atoms, 1 k-point, charged cell) on 4 vCPUs (AMD EPYC), summing to 4.6 min.", "The learned potential PET-OMat, relaxations and nudged elastic bands for an interstitial's hops, then single points of the smaller cell in MACE-MPA-0 (73 atoms, at least 13 paths, minima and saddles relaxed again with 289 atoms): 2.3 h on 16 vCPUs (AMD EPYC).", "The learned potential PET-OMat, finite-difference Hessian to precondition DFT's steps, 2 runs (73 atoms): 52 to 53 s each on 4 vCPUs (AMD EPYC).", "r²SCAN single point, 2 runs (73 atoms, 1 k-point, spin-polarised, charged cell): 63 s to 2.1 min each on 4 vCPUs (AMD EPYC).", "Together these used 41 vCPU-hours."]}}